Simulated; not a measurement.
{"property": "capture of carriers at a defect's level", "host": "germanium", "formula": "Ge", "space_group": "Fd-3m", "defect": "Pd on a site of Ge", "symbol": "Pd_Ge", "level": "(+1/0)", "series": ["Capture at the levels of Pd_Ge in germanium", "Capture at the (+1/0) level of Pd_Ge in germanium, alone and with a neighbouring defect", "Capture at the (+1/0) level of defects on a site of Ge in germanium", "Capture at the (+1/0) level of Pd on a group-IV site, in several hosts"], "method": "Every value is calculated by DFT, and not measured, in our plane-wave PAW DFT code. Each is under its method's name: the screened hybrid HSE06; DD-r²SCAN, which is r²SCAN with a share of 1/ε∞ = 0.065 of unscreened exact exchange; the middle-range hybrid HISS; or plain r²SCAN, whose gap is too narrow. The cell has 216 sites, on the measured lattice (at 298 K, doi:10.1107/S0021889875010965), with a shifted 2×2×2 k-mesh and smooth cutoffs centred on 360 eV (HSE06 and HISS) and 390 eV (DD-r²SCAN and r²SCAN). The defect's runs and the band edges take large frozen cores for Ge. Each charge's start came from a search of many sites, shapes and spins in r²SCAN and HSE06. HSE06 relaxed those starts. To find two states that a downhill path joins, one charge's structure is then given the other charge and relaxed. Each method relaxed both states at those spins, and followed each along the line through the minima, with closed shells kept unpolarised. Lower electronic states were searched for at both minima's structures, and not at the other points. The points take a looser SCF tolerance than the default, which moved a test's energy by under 0.2 meV. Where the carrier leaves its orbital on the defect, the difference of the two curves is extended as a straight line. Levels have Kumagai and Oba's correction (Phys. Rev. B 89, 195205), and count from that method's own band edges. Cross-sections follow Alkauskas, Yan and Van de Walle (Phys. Rev. B 90, 075202), on each method's anharmonic curves. All take HSE06's electron–phonon coupling with the bands within 26 meV of the edge, uncorrected for the cell's charge, and a point charge's Sommerfeld factor at HSE06's harmonic mean mass. That analysis is by our own code. There is no spin–orbit coupling, dispersion term, vibrational entropy or narrowing of the gap by vibrations.", "lab_check": {"result": "This kind missed most of the marks that were set before it was compared with measurements. Only its levels passed. The figures are HSE06's, mostly for Si, Ge and GaN, and no gate oxide or silicon nitride was checked.", "levels": "Passed in HSE06 and DD-r²SCAN, and missed in the other two. 55 of 57 were found, and missed by 0.13 eV on average (10% of the gap), and by up to 0.67. DD-r²SCAN's missed by 0.13, HISS's by 0.18 and r²SCAN's by 0.28. Differences within a host missed by 0.14 eV, which is 90% of their mean size, though those over 0.2 eV had the right sign in 93% of pairs. The only three in oxides (Ga₂O₃ and ZnO) were all about 0.4 eV too shallow (34 to 71% of their depth). HSE06's gaps of GaN and AlN are 8% too narrow, and the other hybrids' 5 to 16% too wide. Oxides' gaps may be further off.", "relaxation_energies": "Missed. 20 were too large by 0.17 eV on average (53% of the measured mean), as an offset and not a factor, and the other hybrids' were larger still. In GaN about 0.07 eV of that comes from how the measured ones are defined. Changes within a host were good to 28%, and those over 0.1 eV had the right sign in 96% of pairs. Ten phonon energies were 37% too low, largely as they leave out the ions beyond the cell.", "light": "Missed. All 16 energies were too low, by 0.45 eV on average (17%; DD-r²SCAN's missed by 12% and HISS's by 11%) and by up to 1.3 in ZnO, though changes over 0.2 eV within a host all had the right sign. Ten widths in GaN were within 11% on average, but their order was unreliable.", "cross_sections": "Missed badly. 30 of 44 got a value. The 16 that release under three times their relaxation energy were off by a median factor of 10, and by up to 10⁵. The other 14 were off by a median factor of about 6,000, and by up to 10¹⁰ or more, nearly all too low, as were all 7 at attractive centres.", "barriers": "Missed. The cross-sections' own had a value for only 11, which missed by 0.02 eV on average, or as much as their size. Of the 16 classical barriers on the curves, 8 were under 0.1 eV, and the rest were 0.12 to 2.3 eV. So a high barrier or a small cross-section here doesn't show that the real capture is slow."}, "known_error": "A random sample, of 69 levels of 25 defects, was repeated in HSE06 in a cell about twice as large, at one k-point. In gaps over 2 eV the levels moved by 0.3% of the gap on average, the relaxation energies by 1.5% of their mean and the barriers by 5% of theirs. In narrower gaps those were 1.3%, 7% and 27%, the last mostly in a few cases. Cross-sections typically moved under twofold, but at worst by over 10⁵ (in Ge). By the later, fuller set of those repeats, about one in nine distances between the minima, and one in seven Huang–Rhys factors, moved by 10% or more. Searching 26 crossings in all coordinates changed their barriers by about 20% of their mean, and lowered 5 by over 0.1 eV. In a small cell, VASP's HSE06 repeated 172 sums of the two relaxation energies to 0.3% of their mean in the wider gaps, and to 0.5% in the narrower. In one more it ended in another electronic state, and was 55% higher. A barrier that rests on an extended curve is rough. Searching 47 defects again, with three times the random moves, found a state that was over 0.1 eV lower at 5 of their 154 stable charges (3%), all in oxides.", "definitions": "Q is the mass-weighted distance along the straight line from the higher charge's minimum (x = 0) to the lower's (x = 1). A charge's relaxation energy is its energy at the other's structure above its own minimum. Its phonon energy is from the cell's curvature along Q about that minimum, and its Huang–Rhys factor counts the phonons in its relaxation. A barrier on the curves is the least classical energy at which the two states meet, with the carrier at its band's edge. Tunnelling or a crossing off the line can make a real activation energy far lower, and a repulsive centre's field adds to it. Marcus's is (released − λ)²/4λ, for the mean relaxation energy λ, where the two are within twofold. A capture is inverted if it releases more than the final charge's relaxation energy. Light's energies are vertical ones, between the level and that band's edge. They're given where they lie in the gap and both charges keep the carrier on the defect, and don't show that it glows. A width is at half height, for a Gaussian. It takes one vibration along the line for all those in the cell, and so is narrower than they would give wherever soft and stiff ones both take part. A cross-section is for direct capture by many phonons alone, into one final structure, and is the coefficient over √(3kT/m), with the density-of-states mass. It leaves out capture through excited or hydrogen-like states, other vibrations, Auger capture and light, so a real one can be far larger. The carrier is taken to be in its band, though many oxides trap holes by themselves. A host's atom between the sites, with an empty site beside it, has sometimes just swung aside by about 1 Å, with its bonds whole. A small v is a vacancy.", "notes_with_values_in_HSE06_unless_they_name_another_method": ["Some of these results are doubtful; see the notes after them."], "band_gap_eV": {"HSE06": 0.79, "DD-r²SCAN": 0.7, "HISS": 1.06, "r²SCAN": 0.45}, "level_above_valence_band_eV": {"HSE06": 0.03, "DD-r²SCAN": 0.06, "HISS": 0.11, "r²SCAN": -0.02}, "distance_between_the_minima_u½Å": {"HSE06": 3.09, "DD-r²SCAN": 4.36, "HISS": 2.87, "r²SCAN": 2.94}, "longest_move_of_an_atom_Å": {"HSE06": 0.12, "DD-r²SCAN": 0.16, "HISS": 0.11, "r²SCAN": 0.11}, "states": [{"charge": 1, "net_spin_μB": 1, "structure_in_HSE06": "One Pd lies on a 4-fold site of Ge, with 4 Ge at 2.43 Å.", "relaxation_energy_eV": {"HSE06": 0.09, "DD-r²SCAN": 0.09, "HISS": 0.12, "r²SCAN": 0.06}, "phonon_energy_meV": {"HSE06": 8, "DD-r²SCAN": 7, "HISS": 11, "r²SCAN": 8}, "Huang_Rhys_factor": {"HSE06": 12.0, "DD-r²SCAN": 13.0, "HISS": 11.0, "r²SCAN": 7.3}}, {"charge": 0, "net_spin_μB": 0, "structure_in_HSE06": "One Pd lies on a 4-fold site of Ge, with 4 Ge at 2.41 Å.", "relaxation_energy_eV": {"HSE06": 0.12, "DD-r²SCAN": 0.1, "HISS": 0.13, "r²SCAN": 0.02}, "phonon_energy_meV": {"HSE06": 10, "DD-r²SCAN": 9, "HISS": 12, "r²SCAN": 7}, "Huang_Rhys_factor": {"HSE06": 11.0, "DD-r²SCAN": 11.0, "HISS": 11.0, "r²SCAN": 3.5}}], "electron_capture": {"reaction": "Pd_Ge(+1) + e⁻ → Pd_Ge(0)", "centre": "attractive", "energy_released_eV": {"HSE06": 0.76, "DD-r²SCAN": 0.65, "HISS": 0.95, "r²SCAN": 0.46}, "barrier_rests_on_an_extended_curve_in": "HSE06", "barrier_on_the_curves_eV": {"HSE06": 0.74, "DD-r²SCAN": "not found, as the level stops moving", "HISS": "not found, as too few points count", "r²SCAN": "not found, as the level stops moving"}, "Marcus's_barrier_eV": {"HSE06": 1.04, "DD-r²SCAN": 0.82, "HISS": 1.35}, "emitted_light_eV": {"HSE06": 0.65, "DD-r²SCAN": 0.55, "HISS": 0.82, "r²SCAN": 0.44}, "its_width_at_0_K_eV": {"HSE06": 0.09, "HISS": 0.09, "r²SCAN": 0.02}, "doubts_on_the_cross_section": "In HSE06 the capture releases over three times its relaxation energy, where one vibration gives far too little, and other routes usually take over. An attractive centre often captures much faster through its hydrogen-like states.", "direct_multiphonon_cross_section_at_300_K_cm²": {"HSE06": "under 1e-24"}, "in_HSE06": {"coupling_eV_per_u½Å": 0.0011, "coupling_taken_at": "Pd_Ge(0)", "Sommerfeld_factor_at_300_K": 3.8}}, "hole_capture": {"reaction": "Pd_Ge(0) + h⁺ → Pd_Ge(+1)", "centre": "neutral", "energy_released_eV": {"HSE06": 0.03, "DD-r²SCAN": 0.06, "HISS": 0.11, "r²SCAN": -0.02}, "barrier_on_the_curves_eV": {"HSE06": 0.01, "DD-r²SCAN": 0.0, "HISS": 0.0, "r²SCAN": 0.02}, "Marcus's_barrier_eV": {"HSE06": 0.01, "DD-r²SCAN": 0.0, "HISS": 0.0}, "absorbed_light_that_frees_the_carrier_eV": {"HSE06": 0.14, "DD-r²SCAN": 0.15, "HISS": 0.25}, "direct_multiphonon_cross_section_at_300_K_cm²": {"HSE06": 2.1e-14, "DD-r²SCAN": 1.1e-13, "HISS": 6.3e-14, "r²SCAN": 3.5e-15}, "its_range_among_the_hybrids_in_decades": 0.7, "in_HSE06": {"coupling_eV_per_u½Å": 0.024, "coupling_taken_at": "Pd_Ge(+1)", "Sommerfeld_factor_at_300_K": 1.0, "coefficient_at_300_K_cm³_per_s": 4e-07, "cross_section_cm²": {"150 K": 2.6e-14, "450 K": 1.7e-14}, "its_activation_energy_near_300_K_eV": -0.01}}, "agreement_between_methods": {"the_level_lies": {"in the gap's lower half": "HSE06, DD-r²SCAN and HISS", "outside the gap": "r²SCAN"}, "the_electron's_capture_is": {"inverted": "HSE06, DD-r²SCAN, HISS and r²SCAN"}, "the_hole's_capture_is": {"not inverted": "HSE06, DD-r²SCAN, HISS and r²SCAN"}, "range_of_λ_among_the_hybrids_as_percent_of_its_mean": 30}, "atoms_in_HSE06": {"orbital_that_takes_the_carrier": "By Löwdin's projections at x = 0.5 and one k-point, which can make like atoms differ, it has 16% on Ge3 (mostly p), 10% on Pd1 (mostly d), 8% on Ge1 (mostly p) and 8% on Ge2 (mostly p), and 17% on the half of the atoms that is furthest from the defect.", "bonds_and_near_distances_that_change_most_Å_from_+1_to_0": ["Ge8–Ge4 2.478 → 2.508", "Ge3–Ge7 2.478 → 2.508", "Ge5–Ge1 2.478 → 2.508", "Ge6–Ge2 2.478 → 2.508", "Ge4–Pd1 2.427 → 2.405", "Ge2–Pd1 2.427 → 2.405"], "columns": "atom | place at x = 0, in Å from the defect's middle | move to x = 1, in Å | moments at x = 0 and 1, in μB", "nearest_atoms": ["Pd1 | 0.00 0.00 0.00 | 0.00 0.00 0.00 | 0.21 0.00", "Ge1 | -1.37 -1.37 1.47 | 0.06 0.06 0.07 | 0.08 0.00", "Ge2 | 1.37 1.37 1.46 | -0.06 -0.06 0.08 | 0.08 0.00", "Ge3 | -1.37 1.37 -1.46 | 0.06 -0.06 -0.07 | 0.08 0.00", "Ge4 | 1.37 -1.37 -1.46 | -0.06 0.06 -0.08 | 0.08 0.00", "Ge5 | -2.78 -2.78 0.01 | 0.06 0.06 0.03 | 0.01 0.00", "Ge6 | 2.79 2.79 0.00 | -0.06 -0.06 0.03 | 0.01 0.00", "Ge7 | -2.78 2.79 0.00 | 0.06 -0.06 -0.03 | 0.01 0.00", "Ge8 | 2.79 -2.79 0.00 | -0.06 0.06 -0.03 | 0.01 0.00"]}, "curves_in_HSE06": {"columns": "x | Q in u½Å | the cell's energy in eV above its own minimum, of Pd_Ge(+1) | of Pd_Ge(0). Brackets mark a point that the curve leaves out, as one charge's electrons are changing their state there or before it, and a dash one that wasn't obtained.", "points": ["-4.93 | -15.24 | 2.598 | –", "-3.85 | -11.90 | 1.401 | –", "-3.52 | -10.89 | 1.114 | –", "-1.21 | -3.74 | 0.064 | (0.297)", "0.00 | 0.00 | 0.000 | 0.116", "0.25 | 0.77 | 0.006 | 0.067", "0.50 | 1.54 | 0.024 | 0.030", "0.75 | 2.32 | 0.053 | 0.008", "1.00 | 3.09 | 0.093 | 0.000", "2.08 | 6.41 | (0.350) | 0.145", "3.19 | 9.85 | (0.823) | 0.598", "4.35 | 13.44 | – | 1.393", "5.60 | 17.30 | – | 2.591"]}, "host_crystal": {"primitive_cell_Å": ["0.0000 2.8289 -2.8289", "-2.8285 -2.8288 0.0000", "0.0000 2.8289 2.8289"], "supercell_matrix": [[3, 6, 3], [3, 0, 3], [3, 0, -3]], "nearest_image_Å": 17, "means_over_directions_in_HSE06": {"optical_permittivity": 15.36, "static_permittivity": 15.4}, "masses_of_one_band_and_valley_in_HSE06": {"electron": {"density_of_states": 0.21, "harmonic_mean": 0.12}, "hole": {"density_of_states": 0.39, "harmonic_mean": 0.077}}}, "notes_on_the_results": {"notes_with_values_in_HSE06_unless_they_name_another_method": ["In the search for starts Pd_Ge(0) had another spin within 0.1 eV, so its spin is undecided.", "In DD-r²SCAN and r²SCAN the level stops moving along the line before it reaches the conduction band. An excited state, which an extended curve may follow, or other motions could still take it there, so this doesn't show that electrons are captured slowly.", "In r²SCAN the level lies outside the gap, so one of the two charges would give up its carrier to a band."]}, "run_times": ["HSE06 relaxation and search for lower electronic states in our DFT code, 3 runs (216 atoms): 44 to 102 s each on one H100.", "HSE06 in our DFT code: both charges' relaxations, the points of both curves, and the searches for lower electronic states (216 atoms): 410 s on one H100.", "HSE06 relaxation of the perfect supercell, and band edges in the primitive cell, in our DFT code (216 atoms): 15 s on one H100.", "HSE06 electron–phonon couplings with the band edges in our DFT code (216 atoms): 240 s on one H100.", "DD-r²SCAN in our DFT code: both charges' relaxations, the points of both curves, and the searches for lower electronic states (216 atoms): 647 s on one H100.", "DD-r²SCAN relaxation of the perfect supercell, and band edges in the primitive cell, in our DFT code (216 atoms): 21 s on one H200.", "HISS in our DFT code: both charges' relaxations, the points of both curves, and the searches for lower electronic states (216 atoms): 805 s on one H100.", "HISS relaxation of the perfect supercell, and band edges in the primitive cell, in our DFT code (216 atoms): 36 s on one H200.", "r²SCAN in our DFT code: both charges' relaxations, the points of both curves, and the searches for lower electronic states (216 atoms): 3,195 s on 32 vCPUs (AMD EPYC).", "r²SCAN relaxation of the perfect supercell, and band edges in the primitive cell, in our DFT code (216 atoms): 46 s on 32 vCPUs (AMD EPYC)."]}